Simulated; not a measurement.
{"material": "amorphous Sn₈₀Si₁₂Al₈ oxide", "nominal_atomic_percent": {"Al": 2.7, "O": 66.22, "Si": 4.05, "Sn": 27.03}, "how_its_cells_were_made": "The learned potential PET-MAD-S 1.6 cooled 6 melts of about 99 atoms (starting temperature 3300 to 3600 K) at 72 to 79 K/ps, with its pressure corrected to DFT's, to 45% of their starting temperature, and then to 300 K in a few ps. VASP, in r²SCAN+rVV10 without spin, then relaxed each glass's atoms and volume at 0 K. Springs kept the hot anions from pairing. So fast a quench leaves more disorder than a real glass has, and the composition may really crystallise or unmix.", "cells": 6, "density": {"method": "The volume that VASP's r²SCAN+rVV10 gave after the learned potential's quench.", "known_error": "It was 4% from the measured density (root mean square) in 45 oxide glasses and dense films.", "g_per_cm3": 5.95}, "thermal_conductivity": {"method": "Calculated by the harmonic theory of Allen and Feldman, in r²SCAN+rVV10 without spin, by our plane-wave PAW DFT code. That relaxed each cell's atoms again at its volume, to 0.003 eV/Å, and found its force constants by perturbation theory, at 500 eV and Γ. They were interpolated to 4×4×4 wavevectors, with the long-ranged forces of the Born charges. A mode's diffusivity sums its couplings to the others by the heat flux, and we gave that sum's delta function a Gaussian's standard deviation of 1.2 meV, which is four spacings of the lower half of the modes. The modes have Bose–Einstein statistics, and the structure is frozen at every temperature. Anharmonicity, the long free paths of sound waves, any electrons' heat and a film's interfaces are left out.", "known_error": "It usually reads low, and it failed its check on films. For about 55 bulk oxide glasses at room temperature, it gave a median 0.8 of the measured value, and 0.65 to 1.1 for eight in ten. About a quarter of those were measured as diffusivities, which we multiplied by our own heat capacities. For 19 oxide and nitride films the median was 0.8 too, but that range was 0.5 to 1.6, and it predicted the changes between one laboratory's films no better than assuming none. In–Zn and In–Ga–Zn oxides read 0.45 to 0.75, and no oxide of Hf or Zr could be checked. Other temperatures are nearly unchecked, and the cold values can be much lower still, as Si₃N₄'s was at 100 K.", "numerical_tests": "In tests on three to fourteen oxide cells each, other k-points, a higher cutoff or HSE06 moved the value at 300 K by under 2%. Twice the atoms moved Al₂O₃'s by 2%, and SiO₂'s by −1 ± 8%. VASP's force constants, with our own sum, agreed within 3% in two cells.", "cautions": ["Some of these results are doubtful; see the notes after them."], "at_300_k_w_per_m_k": 0.756, "its_standard_error_over_the_cells": 0.01, "by_cell_at_300_k_w_per_m_k": {"1": 0.744, "2": 0.729, "3": 0.788, "4": 0.761, "5": 0.805, "6": 0.711}, "thermal_diffusivity_at_300_k_mm2_per_s": 0.314, "by_temperature_w_per_m_k": {"100 K": 0.403, "150 K": 0.542, "200 K": 0.639, "250 K": 0.708, "300 K": 0.756, "400 K": 0.817, "500 K": 0.85, "600 K": 0.87}, "notes_on_the_results": {"cautions": ["In cell 6, some interpolated modes away from Γ are imaginary, and are left out."]}}, "minimum_thermal_conductivity": {"method": "Cahill and Pohl's formula, for comparison, with the speeds of sound from Voigt's averages of VASP's r²SCAN+rVV10 elastic constants. For those a learned potential proposed how the ions follow a strain.", "known_error": "For about 75 oxides and nitrides, the value at 300 K was a median 1.0 times the measured one, and 0.7 to 1.6 for eight in ten. Such cells' Young's moduli average about a fifth under the measured ones, so the speeds are probably a tenth low.", "longitudinal_and_transverse_speeds_km_per_s": [5.33, 2.82], "at_300_k_w_per_m_k": 1.0, "at_high_temperature_w_per_m_k": 1.1}, "thermodynamics": {"method": "Our harmonic sums over the same r²SCAN+rVV10 modes of our DFT code, at constant volume.", "known_error": "They weren't checked against measurements. They leave out anharmonicity, expansion, the glass transition and the configurational entropy.", "heat_capacity_j_per_g_k": {"100 K": 0.16, "150 K": 0.245, "200 K": 0.313, "250 K": 0.365, "300 K": 0.405, "400 K": 0.458, "500 K": 0.488, "600 K": 0.508}, "vibrational_entropy_at_300_k_j_per_k_and_mole_of_atoms": 18.3, "zero_point_energy_mev_per_atom": 74.7}, "vibrations": {"method": "Our sums over the same harmonic r²SCAN+rVV10 modes and Allen–Feldman diffusivities of our DFT code, with the cells pooled. A participation ratio is 1 where all atoms share a mode's energy equally.", "known_error": "They weren't checked against measurements. In four cells of various glasses, VASP's wavenumbers agreed within about 5 cm⁻¹ (root mean square). So small a cell describes the lowest band poorly, and overstates a localised mode's participation ratio.", "columns": ["per cent of the modes", "their mean diffusivity in mm²/s", "per cent of the conductivity at 300 K", "their mean participation ratio at Γ", "per cent of the infrared intensity at Γ, by the Born charges of every cell"], "by_wavenumber_per_cm": {"0 to 100": [7.3, 0.635, 20.2, 0.24, 1.1], "100 to 200": [17.8, 0.418, 31.5, 0.33, 5.5], "200 to 300": [16.6, 0.297, 19.4, 0.39, 12.2], "300 to 400": [12.3, 0.209, 9.0, 0.33, 12.9], "400 to 500": [12.0, 0.205, 7.4, 0.28, 16.1], "500 to 600": [11.9, 0.233, 7.1, 0.27, 19.4], "600 to 700": [9.1, 0.191, 3.7, 0.2, 11.7], "700 to 800": [6.5, 0.116, 1.3, 0.12, 7.3], "800 to 900": [3.5, 0.063, 0.3, 0.05, 5.4], "900 to 1000": [1.6, 0.039, 0.1, 0.04, 4.0], "1000 to 1100": [1.1, 0.043, 0.0, 0.03, 3.8], "1100 to 1200": [0.2, 0.034, 0.0, 0.02, 0.7]}}, "dielectric_response": {"method": "Perturbation theory in r²SCAN+rVV10 by our DFT code, on a shifted 2×2×2 mesh, with the ions' part from the harmonic modes at Γ. One soft mode can dominate that part in a cell, so these are medians over every cell.", "known_error": "These weren't themselves checked against measurements. In 356 oxide cells both constants were a median 2% above those of a method in VASP, whose static constant erred by about 25% against measured oxides. That one was 1.6 to 1.8 times too high for five of nine films with much La or Zr, and only 0.4 to 0.6 of the four highest measured constants, those of Nb₂O₅, SrTa₂O₆, LaLuO₃ and a bismuth borate.", "electronic_dielectric_constant": 3.99, "static_dielectric_constant": 13.9, "mean_born_charges_e": {"Al": 3.02, "O": -2.01, "Si": 3.41, "Sn": 4.12}}, "run_times": ["r²SCAN+rVV10 relaxation, perturbation theory with a field and Allen–Feldman sums in our DFT code, 6 runs (98 to 103 atoms): 514 to 757 s each on 16 vCPUs (AMD EPYC)."]}